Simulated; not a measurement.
{"formula": "CsMn(SCN)3", "space_group": "P2_1/c", "property": "a calculation that gave no result", "of": {"calculation": "magnetocrystalline anisotropy", "settings": {"functional": "r2SCAN", "self-consistent": false}}, "method": {"name": "magnetocrystalline anisotropy, for the crystal as relaxed in r²SCAN", "program": "dft"}, "notes": ["The remaining notes are on the crystal's structure and ground state.", "r²SCAN can choose the wrong magnetic order, or give one to a crystal that really has none."], "caution": "The crystal's structure or ground state is in some doubt; see the notes after the results.", "structure": {"cell": {"a": 5.681, "b": 13.665, "c": 13.547, "beta": 109.08}, "sites": [["Cs", "4e", 0.071, 0.2206, 0.2148], ["Mn", "2a", 0, 0, 0], ["Mn", "2d", 0.5, 0, 0.5], ["C", "4e", 0.0369, 0.5961, 0.0758], ["C", "4e", 0.3236, 0.5494, 0.738], ["C", "4e", 0.4812, 0.6224, 0.4944], ["N", "4e", 0.1535, 0.0611, 0.426], ["N", "4e", 0.2093, 0.5028, 0.6654], ["N", "4e", 0.2783, 0.5911, 0.4738], ["S", "4e", 0.239, 0.1671, 0.9776], ["S", "4e", 0.2956, 0.6482, 0.0783], ["S", "4e", 0.4797, 0.6157, 0.8383]], "relaxed_in": "r²SCAN", "starting_structure": "a measured one from the Crystallography Open Database"}, "ground_state": {"method": "r²SCAN", "program": "dft", "energy_above_hull_meV_per_atom": 175, "magnetic_order": "antiferromagnetic"}, "notes_on_the_results": {"notes": ["The anisotropy is not settled, since the spins' response to spin–orbit coupling comes out unstable. An unstable response may be the method's fault, or the calculated collinear order may be no minimum.", "The remaining notes are on the crystal's structure and ground state.", "Without a U, the gap in r²SCAN of a compound with moments on an open d shell can be several times too narrow."]}, "run_times": {"this_calculation": ["r²SCAN single point with force-theorem magnetic anisotropy, stopped by an error, 3 runs (88 atoms, 6 k-points, spin-polarised): 14 to 26 min each on 16 vCPUs (AMD EPYC), summing to 65 min."]}}